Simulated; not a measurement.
{"formula": "RbK2CrF6", "space_group": "P2_1/c", "property": "magnetic ordering temperature, exchange couplings and magnons", "method": {"name": "r²SCAN+U (U = 1 eV on Cr) fit to collinear orders' energies, with a classical Monte Carlo", "program": "The DFT code and UppASD 6.0.2", "known_error": "On oxides and fluorides with a U it was mostly too low, and came within a quarter of the measured ordering temperature for 7 of 9 in our first test but only 1 of 11 in a second, where it gave 0.1 to 2 times the measured one, and it was far too high for a ferromagnetic iodide."}, "notes": ["These values belong to the calculated collinear order, which may well not be the real one, and another order would have others.", "The couplings are from the energies of collinear orders, with the relaxed crystal held. 17 runs were made, in cells of up to 40 atoms. The k-meshes have 16 to 36 points.", "The remaining notes are on the crystal's structure and ground state.", "In our tests on five chlorides and bromides, the gap in r²SCAN with a U was up to 1.5 eV too narrow. We have tested no fluoride, whose gap may be several eV too narrow.", "r²SCAN+U can choose the wrong magnetic order, or give one to a crystal that really has none."], "caution": "The crystal's structure or ground state is in some doubt; see the notes after the results.", "values": {"curie_temperature_K": null}, "structure": {"cell": {"a": 6.102, "b": 6.455, "c": 10.556, "beta": 124.59}, "sites": [["Rb", "2a", 0, 0, 0], ["K", "4e", 0.2257, 0.0537, 0.7436], ["Cr", "2d", 0.5, 0, 0.5], ["F", "4e", 0.2022, 0.1616, 0.4585], ["F", "4e", 0.2748, 0.7425, 0.9226], ["F", "4e", 0.4091, 0.0633, 0.2978]], "relaxed_in": "r²SCAN+U (U = 1 eV on Cr)", "starting_structure": "a calculated one from the Alexandria database"}, "ground_state": {"method": "r²SCAN+U", "program": "dft", "energy_above_hull_meV_per_atom": 26, "magnetic_order": "ferromagnetic", "kind_of_order_is_decided_in_this_method": false}, "notes_on_the_results": {"notes": ["They are fitted to E = −Σ J e·e over pairs of unit vectors, so a positive J favours parallel spins. There are 6 couplings, out to 8.9 Å, which take in those of longer bonds. The fit has no separate term for one bond within that reach, at 8.88 Å, so its coupling is either missing or taken in by others. The fit misses the energies by 0.00 meV per spin, where those energies span 0.01 meV per spin. The spins are Cr 3.0 μB, by the orders' net moments.", "No coupling reaches 0.01 meV, so its spins are as good as free, and there are no values.", "The remaining notes are on the crystal's structure and ground state.", "The magnetic order is undecided, since the lowest states are too close to rank with confidence."]}, "run_times": {"this_property": ["r²SCAN+U single point, 16 runs (spin-polarised): from 14 s (20 atoms, 36 k-points) to 65 s (40 atoms, 16 k-points) on 16 vCPUs (Intel Xeon), summing to 6.5 min.", "r²SCAN+U single point (20 atoms, 36 k-points, spin-polarised): 42 s on 4 vCPUs (Intel Xeon).", "Together these used 1.8 vCPU-hours."]}}